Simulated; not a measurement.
{"formula": "Rh(SO4)F", "space_group": "P-1", "property": "phonon spectrum", "method": {"name": "harmonic phonons by finite displacements in r²SCAN", "program": "The DFT code for the forces and phonopy 4.13 for the interpolation, with our own scripts for the force constants and sums", "known_error": "In our tests of r²SCAN on insulators without moments, the highest optical frequency at Γ, without any longitudinal shift, was typically 1.3% from the measured one (91 crystals) and the entropy at 298 K 1.2% (62), with nine in ten within about 6 and 4%, but one soft polar mode was 30% too low."}, "notes": ["The force constants are from frozen waves at 8 distinct wavevectors, on a superlattice that is at least 10 Å across.", "The LO–TO splitting is from Born charges and ε∞ found by perturbation theory with r²SCAN.", "The optical frequencies at Γ are without the shift of the longitudinal modes.", "The sums over the modes are given whether or not the crystal survives to each temperature, and leave out anharmonicity and thermal expansion.", "An instability between the calculated wavevectors could be missed, as could a weak one to a uniform strain.", "The Debye temperature is that of a Debye spectrum with the same mean frequency, and can lie far from the usual one, which rests on the sound waves.", "Wavevectors q are in the reciprocal axes of the conventional cell.", "The remaining notes are on the crystal's structure and ground state.", "In our tests on compounds of Rh, Ir, Pd, Pt or Au with oxygen or a halogen, the gap in r²SCAN was typically 30 to 50% narrower than HSE06's, which may itself be too wide."], "caution": "Some of these results are doubtful; see the notes after them.", "structure": {"cell": {"a": 5.039, "b": 5.185, "c": 7.211, "alpha": 68.28, "beta": 69.28, "gamma": 84.33}, "sites": [["Rh", "1a", 0, 0, 0], ["Rh", "1f", 0.5, 0, 0.5], ["S", "2i", 0.0646, 0.3628, 0.2646], ["O", "2i", 0.164, 0.6575, 0.1651], ["O", "2i", 0.1729, 0.2364, 0.4436], ["O", "2i", 0.1791, 0.2238, 0.1077], ["O", "2i", 0.2506, 0.6486, 0.65], ["F", "2i", 0.3774, 0.0716, 0.7692]], "relaxed_in": "r²SCAN", "starting_structure": "a calculated one from the Open Quantum Materials Database"}, "values": {"has_imaginary_modes": false, "highest_frequency_cm-1": 1190, "optical_frequencies_at_gamma_cm-1": [75, 129, 134, 161, 197, 212, 213, 222, 237, 253, 269, 284, 303, 317, 325, 347, 353, 381, 439, 466, 488, 500, 521, 540, 558, 603, 621, 627, 632, 653, 680, 994, 1010, 1033, 1042, 1051, 1097, 1110, 1145], "highest_longitudinal_frequency_at_gamma_cm-1": 1171, "frequencies_at_zone_boundary_cm-1": {"q = (0, 0, 1/2)": [61, 95, 99, 99, 116, 129, 134, 170, 203, 205, 223, 224, 245, 266, 278, 319, 326, 329, 361, 372, 421, 424, 448, 467, 505, 514, 564, 565, 611, 612, 630, 636, 668, 669, 998, 1005, 1044, 1054, 1097, 1107, 1135, 1139], "q = (0, 1/2, 0)": [71, 84, 117, 120, 141, 154, 162, 169, 196, 214, 219, 240, 252, 253, 287, 309, 315, 321, 345, 348, 378, 443, 466, 480, 505, 530, 540, 559, 607, 610, 623, 650, 652, 676, 998, 1008, 1033, 1038, 1063, 1101, 1126, 1189], "q = (1/2, 0, 1/2)": [74, 86, 98, 119, 132, 149, 172, 186, 194, 198, 218, 240, 256, 264, 284, 288, 314, 319, 340, 348, 387, 450, 461, 480, 500, 528, 539, 558, 597, 618, 630, 646, 656, 686, 999, 1008, 1042, 1046, 1050, 1112, 1122, 1175], "q = (1/2, 0, 0)": [80, 82, 93, 126, 134, 158, 163, 169, 202, 202, 210, 230, 249, 260, 287, 305, 313, 324, 350, 355, 419, 427, 455, 459, 509, 510, 560, 562, 608, 614, 619, 646, 667, 683, 998, 999, 1046, 1047, 1076, 1104, 1116, 1157], "q = (0, 1/2, 1/2)": [84, 106, 111, 126, 130, 151, 164, 189, 206, 207, 211, 223, 240, 264, 282, 295, 319, 320, 351, 364, 420, 422, 456, 461, 505, 525, 559, 564, 609, 613, 630, 636, 662, 672, 994, 998, 1037, 1058, 1072, 1091, 1118, 1180], "q = (1/2, 1/2, 1/2)": [99, 122, 130, 141, 154, 162, 172, 178, 200, 212, 226, 233, 256, 257, 262, 286, 299, 314, 336, 348, 383, 438, 469, 477, 495, 539, 547, 558, 597, 622, 624, 646, 656, 676, 993, 1009, 1030, 1061, 1067, 1096, 1133, 1172], "q = (1/2, 1/2, 0)": [105, 115, 133, 140, 160, 160, 176, 183, 199, 203, 218, 236, 242, 256, 263, 292, 303, 326, 337, 350, 420, 420, 452, 462, 512, 521, 560, 563, 606, 610, 636, 642, 662, 672, 995, 999, 1054, 1055, 1073, 1080, 1142, 1157]}, "dispersion_cm-1": {"(ζ, 0, 0)": {"ζ = 0": [0, 0, 0, 75, 129, 134, 163, 197, 213, 213, 223, 238, 254, 269, 286, 303, 317, 328, 347, 358, 381, 439, 468, 491, 500, 521, 553, 558, 603, 625, 627, 632, 653, 685, 998, 1010, 1035, 1051, 1097, 1110, 1127, 1145], "ζ = 1/4*": [39, 47, 86, 89, 123, 147, 174, 187, 193, 211, 223, 233, 248, 267, 284, 303, 318, 336, 344, 364, 378, 447, 462, 471, 506, 514, 554, 562, 606, 617, 620, 643, 659, 686, 996, 1003, 1044, 1048, 1083, 1111, 1118, 1155], "ζ = 1/2": [80, 82, 93, 126, 134, 158, 163, 169, 202, 202, 210, 230, 249, 260, 287, 305, 313, 324, 350, 355, 419, 427, 455, 459, 509, 510, 560, 562, 608, 614, 619, 646, 667, 683, 998, 999, 1046, 1047, 1076, 1104, 1116, 1157]}, "(0, ζ, 0)": {"ζ = 0": [0, 0, 0, 75, 129, 134, 161, 197, 213, 213, 222, 240, 254, 269, 298, 303, 317, 328, 347, 359, 388, 439, 467, 488, 500, 524, 540, 558, 603, 625, 627, 632, 653, 681, 997, 1010, 1035, 1044, 1097, 1110, 1145, 1169], "ζ = 1/4*": [57, 62, 107, 117, 122, 138, 141, 185, 187, 215, 228, 236, 255, 264, 278, 313, 321, 328, 346, 356, 381, 449, 459, 484, 507, 521, 539, 559, 610, 613, 622, 642, 660, 676, 993, 1011, 1041, 1045, 1081, 1097, 1132, 1183], "ζ = 1/2": [71, 84, 117, 120, 141, 154, 162, 169, 196, 214, 219, 240, 252, 253, 287, 309, 315, 321, 345, 348, 378, 443, 466, 480, 505, 530, 540, 559, 607, 610, 623, 650, 652, 676, 998, 1008, 1033, 1038, 1063, 1101, 1126, 1189]}, "(0, 0, ζ)": {"ζ = 0": [0, 0, 0, 75, 129, 134, 161, 197, 212, 213, 225, 237, 253, 269, 287, 303, 317, 326, 347, 362, 383, 439, 467, 489, 500, 521, 558, 565, 603, 624, 627, 637, 653, 682, 995, 1010, 1041, 1051, 1097, 1110, 1125, 1145], "ζ = 1/4*": [37, 54, 73, 82, 124, 133, 154, 186, 205, 215, 217, 234, 245, 273, 276, 313, 322, 325, 361, 371, 382, 440, 463, 475, 502, 517, 561, 565, 605, 619, 629, 637, 658, 678, 996, 1008, 1042, 1052, 1097, 1109, 1129, 1143], "ζ = 1/2": [61, 95, 99, 99, 116, 129, 134, 170, 203, 205, 223, 224, 245, 266, 278, 319, 326, 329, 361, 372, 421, 424, 448, 467, 505, 514, 564, 565, 611, 612, 630, 636, 668, 669, 998, 1005, 1044, 1054, 1097, 1107, 1135, 1139]}}, "density_of_states": {"bin_width_cm-1": 100, "percent_of_modes": [5, 16, 16, 13, 8, 10, 14, 0, 0, 3, 10, 6]}, "mean_frequency_cm-1": 490, "mean_frequency_by_element_cm-1": {"Rh": 249, "S": 674, "O": 536, "F": 363}, "debye_temperature_of_the_mean_frequency_K": 941, "widest_gap_cm-1": 297, "branch_groups": [{"branches": 28, "range_cm-1": [0, 572], "kinetic_energy_percent": {"O": 50, "F": 21, "Rh": 21}}, {"branches": 6, "range_cm-1": [597, 689], "kinetic_energy_percent": {"O": 76, "S": 20}}, {"branches": 2, "range_cm-1": [986, 1012], "kinetic_energy_percent": {"O": 95}}, {"branches": 6, "range_cm-1": [1030, 1190], "kinetic_energy_percent": {"O": 61, "S": 39}}], "zero_point_energy_meV_per_atom": 91.2, "vibrational_free_energy_meV_per_atom": {"50 K": 91, "100 K": 90, "200 K": 83, "298 K": 70, "600 K": -2, "1000 K": -149}, "vibrational_entropy_J_per_K_mol_atoms": {"50 K": 0.9, "100 K": 3.7, "200 K": 10.1, "298 K": 15.8, "600 K": 29.2, "1000 K": 40.8}, "isochoric_heat_capacity_J_per_K_mol_atoms": {"50 K": 2.1, "100 K": 6.2, "200 K": 12.4, "298 K": 16.2, "600 K": 21.6, "1000 K": 23.6}, "isochoric_specific_heat_at_298_K_J_per_g_K": 0.522, "mean_on_site_force_constant_N_per_m": {"Rh": 514, "S": 1135, "O": 376, "F": 176}, "rms_displacement_along_one_axis_at_298_K_Å": null, "rms_displacement_along_one_axis_at_0_K_Å": null, "rms_displacement_by_axis_at_298_K_Å": null}, "ground_state": {"method": "r²SCAN", "program": "dft", "energy_above_hull_meV_per_atom": 0, "magnetic_order": "none"}, "notes_on_the_results": {"notes": ["No mode is imaginary at the wavevectors that were calculated. Between them the interpolation dips to 24i cm⁻¹ in a few modes, which is probably its own error. Calculated directly at q = (1/6, 0, 1/6), where it gave 21i, the lowest mode is 31 cm⁻¹.", "The zone's boundary is listed only where a wave doubles the cell. The softest mode there has 54% of its kinetic energy on O, 25% on Rh and 14% on S. O moves furthest.", "The displacements are unsettled and may be far off, and the sums at 50 to 200 K are less sure than the rest, since they rest on the longest waves, which the interpolation makes too soft.", "The dispersion's lines are in the reciprocal axes of the conventional cell, and run from Γ up to the wave that doubles the primitive cell. A point with * is interpolated, which is least sure for the lowest branches, and can make a real mode imaginary. At ζ = 0 the longitudinal modes have their shift for that direction. Here the interpolation may well make the lowest modes too soft."]}, "run_times": {"this_property": ["r²SCAN single point, 231 runs: from 9 s (14 atoms, 6×6×6 k-mesh) to 67 s (84 atoms, 30 k-points) on 16 vCPUs, summing to 92 min.", "r²SCAN DFPT permittivity and Born charges with their ground state (14 atoms, 96 k-points, further k-points of its own for the field's response): 36 s on 16 vCPUs (AMD EPYC).", "phonopy, phonon spectrum and thermal properties from given force constants (14 atoms): 9 s on 4 vCPUs (AMD EPYC).", "phonopy, phonon density of states from given force constants (14 atoms): 4 s on 4 vCPUs (AMD EPYC).", "phonopy, phonon dispersion from given force constants (14 atoms): 2 s on 4 vCPUs (AMD EPYC).", "Together these used 25 vCPU-hours."]}}